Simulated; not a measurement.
{"formula": "Zr6PtIn2", "space_group": "P-62m", "property": "relaxed structure and formation energy", "method": {"name": "r²SCAN", "program": "dft", "known_error": "On alloys and other crystals with few anions or none in our tests, it missed measured formation enthalpies by 0.05 eV per atom and volumes by 1.5% on average. Its competing phases and elements may have used any of our builds. Put on one zero, their energies agreed within 0.13 meV per atom in nine of ten, but about one magnetic run in fifty ended in another state."}, "notes": ["A learned potential took the relaxation's first steps, and DFT finished it. No distortion of lower symmetry was looked for, except any that an order of spins or orbitals brings, so the crystal may be unstable against one.", "The values with spin–orbit coupling rest on a further run, with no atom moved and the spins started along c. All the others leave it out.", "The hull is built from a list of measured and predicted phases of these elements, in the same method. Most of those were relaxed by a learned potential and then loosely by DFT, which in a few left the potential's cell as it was.", "In our tests the cohesive energies of 22 transition metals missed by 0.4 eV per atom on average, and a compound carries its elements' errors in proportion.", "The states at the Fermi level are averaged over about 0.1 eV.", "A label such as Zr1 counts that element's sites, in the structure's order.", "The formation energy is relative to ω-Zr (lower in r²SCAN than its usual form), fcc Pt and tetragonal In.", "Our list of phases has no other structure of this formula, so none was compared."], "caution": "Some of these results are doubtful; see the notes after them.", "values": {"formation_energy_eV_per_atom": -0.502, "energy_above_hull_meV_per_atom": 15, "cohesive_energy_eV_per_atom": 5.46, "band_gap_eV": 0.0, "states_at_fermi_level_per_eV_per_atom": 0.87, "unenhanced_sommerfeld_coefficient_mJ_per_K2_per_mol_of_atoms": 2.04, "density_g_per_cm3": 8.04, "volume_Å3_per_atom": 22.3, "magnetic_order": "antiferromagnetic", "kind_of_order_is_decided_in_this_method": false, "net_moment_μB_per_formula_unit": 0.0, "formation_energy_with_spin_orbit_eV_per_atom": -0.507, "band_gap_with_spin_orbit_eV": 0.0, "states_at_fermi_level_with_spin_orbit_per_eV_per_atom": 0.86, "dimensions_of_bonding": 3, "is_polar": false, "nearest_neighbours_Å": {"Zr–Pt": 2.72, "Zr–In": 3.05}, "neighbours": {"Zr1": "4 In at 3.05 Å, 1 Pt at 3.23 Å and 8 Zr (6 at 3.33 and 2 at 3.47 Å)", "Zr2": "2 Pt at 2.72 Å (79° apart), 2 In at 3.09 Å and 10 Zr (6 at 3.33, 2 at 3.47 and 2 at 3.62 Å)", "Pt": "9 Zr (6 at 2.72 and 3 at 3.23 Å)", "In": "9 Zr (6 at 3.05 and 3 at 3.09 Å) and 2 In at 3.47 Å"}, "shortest_distances_of_other_pairs_Å": {"Pt–Pt": 3.47}, "lowest_mixture_of_other_formulas": [{"formula": "Zr3In", "space_group": "Pm-3m", "share_of_atoms": 0.556, "formation_energy_eV_per_atom": -0.298, "structure_is_from": "the Materials Project"}, {"formula": "Zr5In3", "space_group": "I4/mcm", "share_of_atoms": 0.222, "formation_energy_eV_per_atom": -0.375, "structure_is_by_analogy": true}, {"formula": "ZrPt", "space_group": "Cmcm", "share_of_atoms": 0.222, "formation_energy_eV_per_atom": -1.207, "structure_is_from": "the Materials Project"}], "energy_above_that_mixture_meV_per_atom": 15}, "structure": {"cell": {"a": 8.169, "c": 3.474}, "sites": [["Zr", "3f", 0.3957, 0, 0], ["Zr", "3g", 0.7438, 0, 0.5], ["Pt", "1a", 0, 0, 0], ["In", "2d", "1/3", "2/3", 0.5]], "relaxed_in": "r²SCAN", "before_relaxation": {"source": "a calculated one from the Alexandria database", "space_group": "P-62m", "cell": {"a": 8.205, "c": 3.452}, "sites": [["Zr", "3f", 0.394, 0, 0], ["Zr", "3g", 0.7412, 0, 0.5], ["Pt", "1a", 0, 0, 0], ["In", "2d", "1/3", "2/3", 0.5]]}}, "notes_on_the_results": {"notes": ["The relaxed crystal is itself among the listed phases, one from Alexandria.", "The magnetic order is undecided, since the lowest states are too close to rank with confidence. DFT often gives a metal weak moments that the real one lacks, so this one's may not be real."]}, "run_times": {"relaxation_and_ground_state": ["The learned potential PET-MAD, first guess at the structure, which DFT may not use (9 atoms): 9 s on 4 vCPUs (Intel Xeon).", "r²SCAN single point, 9 runs (9 atoms): from 11 s (250 k-points, light settings) to 48 s (63 k-points, spin-polarised) on 4 vCPUs, summing to 4.2 min.", "r²SCAN single point, 6 runs (spin-polarised): from 17 s (18 atoms, 5×5×5 k-mesh, light settings) to 79 s (18 atoms, 252 k-points) on 16 vCPUs (AMD EPYC), summing to 4.2 min.", "r²SCAN relaxation, 2 runs (9 atoms, 275 k-points): 22 s (4 steps) and 36 s (5 steps) on 4 vCPUs.", "r²SCAN relaxation, 2 runs: 12 s (9 atoms, 504 k-points, 4 steps) and 3.0 min (18 atoms, 252 k-points, spin-polarised, 5 steps) on 16 vCPUs (AMD EPYC).", "r²SCAN single point with band energies (18 atoms, 252 k-points, bands at 114 k-points, spin-polarised): 2.4 min on 16 vCPUs (AMD EPYC).", "r²SCAN single point with density of states (18 atoms, 60 k-points, 480-point k-mesh for the density of states, spin-polarised): 56 s on 16 vCPUs (AMD EPYC).", "r²SCAN+SOC single point with density of states (18 atoms, 60 k-points, 480-point k-mesh for the density of states): 2.7 min on 16 vCPUs (AMD EPYC).", "Together these used 3.9 vCPU-hours."]}}